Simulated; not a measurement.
{"formula": "Ba2Lu(BO3)2Cl", "space_group": "P2_1/m", "property": "spin–orbit splittings at the band edges", "method": {"name": "r²SCAN with spin–orbit coupling", "program": "dft", "known_error": "In our tests on 11 semiconductors with no atom heavier than tellurium, r²SCAN's split-off energies were typically 5% under the measured ones (in Carrier and Wei, arXiv:cond-mat/0403409), while its gaps are usually too narrow, and its spin splittings have had only one test against measurement (Sakano et al., arXiv:1205.3005)."}, "notes": ["The bands, and so the gap, were made self-consistent with spin–orbit coupling, with no atom moved.", "The crystal has an inversion, which with time reversal keeps every level twofold, so no band's spins are split.", "r²SCAN puts lutetium's filled 4f level too high, so it may form the valence top here or mix into it, where a real crystal's doesn't.", "Coordinates of k are in the reciprocal axes of the conventional cell.", "The remaining notes are on the crystal's structure and ground state.", "The gap in r²SCAN is typically 20 to 30% too narrow, by our tests."], "values": {"r²SCAN_gap_without_the_coupling_eV": 4.78, "r²SCAN_gap_with_the_coupling_eV": 4.77, "valence_top_at": "near k = (0.35, 0, −0.17)", "conduction_bottom_at": "Γ", "valence_spin_splitting_meV": 0, "valence_spin_splitting_coefficient_α_eV_Å": 0, "conduction_spin_splitting_meV": 0, "conduction_spin_splitting_coefficient_α_eV_Å": 0}, "structure": {"cell": {"a": 6.388, "b": 5.271, "c": 11.229, "beta": 96.27}, "sites": [["Ba", "2e", 0.0903, 0.25, 0.2036], ["Ba", "2e", 0.3445, 0.25, 0.5771], ["Lu", "2e", 0.3488, 0.25, 0.9151], ["B", "2e", 0.6223, 0.25, 0.2707], ["B", "2e", 0.7902, 0.25, 0.9292], ["O", "2e", 0.4769, 0.25, 0.3521], ["O", "2e", 0.9952, 0.25, 0.9094], ["O", "4f", 0.2933, 0.5259, 0.7669], ["O", "4f", 0.3265, 0.5299, 0.064], ["Cl", "2e", 0.8522, 0.25, 0.5874]], "relaxed_in": "r²SCAN", "starting_structure": "a calculated one from the Materials Project"}, "ground_state": {"method": "r²SCAN", "program": "dft", "energy_above_hull_meV_per_atom": 0, "magnetic_order": "none"}, "notes_on_the_results": {"notes": ["Without the coupling, neither edge is a threefold level that lies clear of the other bands, so no split-off energy is given."]}, "run_times": {"this_property": ["r²SCAN+SOC single point with band energies (24 atoms, 24 k-points, with a search for the band edges over many further k-points): 39 s on 16 vCPUs (Intel Xeon)."]}}